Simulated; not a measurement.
{"formula": "Zn3Te2Se", "space_group": "Cc", "property": "point defect", "of": {"defect": "Se on Zn's site", "site": ["Zn", "4a", 0.0268, 0.4165, 0.0199]}, "method": {"name": "r²SCAN+rVV10 supercell at one k-point, searched from several starting structures in PBEsol, corrected for its size, and set against HSE06's band edges", "program": "VASP 6.6.1, with our DFT code for the band edges and the permittivity, and pydefect 0.10.1 for the correction", "known_error": "This sort of defect wasn't checked systematically, but donors' levels deeper than 0.1 eV were 0.4 eV from measured ones on average, and anion vacancies' 0.6 eV; formation energies were 0.5 eV off for Schottky and Frenkel pairs, nearly all in halides, and a like calculation of neutral oxygen vacancies was 0.8 eV off."}, "notes": ["Charges from +4 to −2 were calculated, in a supercell of 48 atoms whose images lie 11.1 Å apart. There, at one mean-value k-point, away from Γ, VASP relaxed 28 defect structures with PBEsol, and then, with r²SCAN+rVV10, the best at each charge that the defect held. A relaxation stops, often at its first step in the second functional, once it is predicted to gain under 4 meV more in the first or 8 meV in the second, and that gain is counted. One that runs out of steps may have up to 50 meV left. The size correction (after Kumagai and Oba) uses a static permittivity of 10.1 to 10.2 by axis. Of three sites it is on the one that is lowest at a charge of +4, by 0.00 and 0.29 eV in PBEsol. Its other charges were started only there, and on another site its levels may differ.", "The remaining notes are on the crystal's structure and ground state.", "The gap in r²SCAN+rVV10 is typically 20 to 30% too narrow, by our tests.", "With spin–orbit coupling a gap in r²SCAN+rVV10 is usually too narrow, so it needn't be nearer the real one than the gap without."], "caution": "Some of these results are doubtful; see the notes after them.", "values": {"host_band_gap_eV": 2.23, "stable_charges": [2, 1, 0, -2], "further_charges_may_be_stable": true, "transition_levels": [{"charges": "+2/+1", "above_valence_band_eV": 0.02, "below_conduction_band_eV": 2.2}, {"charges": "+1/0", "above_valence_band_eV": 0.4, "below_conduction_band_eV": 1.83}, {"charges": "0/-2", "above_valence_band_eV": 1.33, "below_conduction_band_eV": 0.9}], "formation_energy_with_fermi_level_at_valence_band_top_eV": {"+2": 1.98, "+1": 2.0, "0": 2.4, "-1": 3.75, "-2": 5.06}, "formation_energy_with_fermi_level_in_mid_gap_eV": 2.4, "growth_for_these_energies": {"favours_the_defect": "most", "chemical_potentials_from_elements_at_0_K_eV": {"Se": -0.59, "Zn": -1.07}, "in_equilibrium_with": ["the phases into which the crystal would decompose, in its place", "elemental Te", "solid ZnSe from the Materials Project", "solid ZnTe from the Materials Project"]}, "opposite_growth": {"chemical_potentials_from_elements_at_0_K_eV": {"Se": -1.66, "Zn": 0.0}, "in_equilibrium_with": ["the phases into which the crystal would decompose, in its place", "elemental Zn", "solid ZnSe from the Materials Project"], "adds_to_formation_energy_eV": 2.14}, "unpaired_electrons": {"+2": 0, "+1": 1, "0": 0, "-2": 0}, "capture_of_a_carrier": {"charge_before": -2, "captures": "hole", "zero_phonon_line_eV": 1.31, "relaxation_energy_eV": 0.53, "mean_phonon_energy_meV": 8, "huang_rhys_factor": 69.4, "classical_barrier_to_nonradiative_capture_eV": 0.29, "emission_peak_if_radiative_eV": 0.78, "emission_width_at_300_K_eV": 0.39}}, "structure": {"cell": {"a": 7.269, "b": 12.589, "c": 7.265, "beta": 109.43}, "sites": [["Zn", "4a", 0, 0.0751, 0], ["Zn", "4a", 0.0044, 0.2396, 0.5187], ["Zn", "4a", 0.0268, 0.4165, 0.0199], ["Te", "4a", 0.3847, 0.0846, 0.1374], ["Te", "4a", 0.3854, 0.253, 0.6371], ["Se", "4a", 0.3853, 0.42, 0.1382]], "relaxed_in": "r²SCAN+rVV10", "starting_structure": "a calculated one from the Alexandria database"}, "ground_state": {"method": "r²SCAN+rVV10", "program": "our DFT code", "energy_above_hull_meV_per_atom": 13, "magnetic_order": "none"}, "notes_on_the_results": {"notes": ["Aligned by the mean electrostatic potential, HSE06's valence-band top lies 0.27 eV below r²SCAN+rVV10's, and its conduction-band bottom 0.24 eV above r²SCAN+rVV10's, whose gap is 1.72 eV with the supercell's settings. These values leave out spin–orbit coupling, which narrows the ground state's gap by 0.21 eV. Unless it is said below, a deep level stays put while those edges move, so its depth changes by that edge's shift.", "The level (0/−2) takes more than one electron at once, but there the charge −1 lies 0.02 eV higher, so near that a negative U isn't shown.", "At a charge of +2, it has 1 Se at 2.69 Å and 3 Te at 2.77 Å, where Zn had 1 Se at 2.46 Å and 3 Te at 2.62 Å. At a charge of +1, with one unpaired electron and 82% of the atoms' spin on one Te and one Se, it has 1 Se at 2.66 Å and 3 Te at 2.72 to 3.19 Å, where Zn had 1 Se at 2.46 Å and 3 Te at 2.62 Å, and lies 0.5 Å off the site. At a charge of 0, it has 1 Se at 2.66 Å and 2 Te at 2.70 Å, where Zn had 1 Se at 2.46 Å and 3 Te at 2.62 Å (of which 1 Te is now 3.50 Å away), and lies 0.9 Å off the site. At a charge of −2, it has 1 Se at 2.45 Å, 2 Zn at 2.47 to 2.54 Å and 1 Te at 3.10 Å, where Zn had 1 Se at 2.46 Å and 3 Te at 2.62 Å (of which 2 Te are now 3.65 to 3.72 Å away), and lies 1.8 Å off the site, and one Se atom has moved 1.3 Å away from the defect's site.", "These energies put the crystal 13 meV per atom above its competing phases of other formulas, which is within the functional's error, so it is taken as level with them, which narrows the chemical potentials' range or fixes them.", "At a charge of −2 the defect can capture a hole from the valence-band top, which frees 1.31 eV. The atoms then move, by 18.0 amu^½ Å in mass-weighted distance, and give 0.53 eV to phonons, so the emission peaks at 0.78 eV. Of that relaxation, 0.08 eV is the correction for the cell's size, mostly for the ions' polarisation beyond it. The motion and its forces are only those within the cell. By the forces that set off that motion, the phonons' mean energy is 8 meV, and so the Huang–Rhys factor is 69. That makes the band 0.15 eV wide at half its height in the cold, and 0.39 eV at 300 K. The two states' parabolas cross 0.29 eV up, which is the classical barrier to capture without light. Any error in HSE06's gap passes into these energies. This capture is at the level (−1/−2), 1.31 eV above the valence-band top and 0.92 eV below the conduction-band bottom. That isn't among the levels above, since the state at a charge of −1 misses being stable by 0.02 eV where it comes nearest. In that state, with one unpaired electron and 63% of the atoms' spin on one Se and one Te, it has 1 Se at 2.44 Å, 1 Zn at 2.55 Å and 2 Te at 3.05 Å, where Zn had 1 Se at 2.46 Å and 3 Te at 2.62 Å (of which 1 Te is now 3.59 Å away), and lies 1.3 Å off the site, and one Se atom has moved 1.0 Å away from the defect's site. Stiff modes rule the phonons' mean energy, so the Huang–Rhys factor is a lower bound. In our tests in GaN, this method's emission peaks were 0.15 to 0.9 eV too low.", "That near the valence-band top, and at so high a charge, (+2/+1) may not lie in the gap at all, given the error of the correction for the cell's size.", "The level (+2/+1) lies inside r²SCAN's own valence band, and would leave the gap if it moved with that edge to HSE06's. Only the nearest neighbours are listed, so longer bonds may be left out."]}, "run_times": {"this_property": ["Our DFT code, r²SCAN single point, 2 runs (12 atoms): 22 s (5×5×5 k-mesh) and 29 s (36 k-points) on 4 vCPUs.", "Our DFT code, r²SCAN single point with band energies, 2 runs (12 atoms, 36 k-points): 11 s (bands at 83 k-points) and 11 s (bands at 19 k-points) on 16 vCPUs (AMD EPYC).", "Our DFT code, r²SCAN single point with band energies (12 atoms, 4×4×4 k-mesh, bands at 4 k-points): 25 s on 4 vCPUs (AMD EPYC).", "Our DFT code, HSE06 single point with band energies (12 atoms, 36 k-points, bands at 2 k-points): 2.5 min on 16 vCPUs (AMD EPYC).", "Our DFT code, r²SCAN DFPT Γ-point phonons, permittivity and Born charges with their ground state (12 atoms, 60 k-points, 5×5×5 k-mesh for the density and further k-points of its own for the field's response): 3.7 min on 16 vCPUs (AMD EPYC).", "pydefect, finite-size charge corrections, 28 runs: 1 to 3 s each on 4 vCPUs (AMD EPYC), summing to 61 s.", "Its runs, timed or not, include those on the perfect crystal, and any on an element, but not those behind its hull of competing phases."]}}